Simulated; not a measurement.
{"formula": "SrIr3Cu2", "space_group": "P6/mmm", "property": "magnetic ground state among collinear orders", "method": {"name": "r²SCAN", "program": "dft", "known_error": "On metals with no moment on V to Ni or in an f shell in our tests, it told rightly whether a magnet has a net moment or is an antiferromagnet in 4 of 7, gave moments to 7 of 18 that have no magnetic order, and made weak magnets' moments several times too large. Its competing phases and elements may have used any of our builds. Put on one zero, their energies agreed within 0.13 meV per atom in nine of ten, but about one magnetic run in fifty ended in another state."}, "notes": ["The moments are spins alone, and a site's is that within a sphere whose radius is about 0.4 of its atom's shortest bond.", "The values with spin–orbit coupling rest on a further run, with no atom moved and the spins started along c. All the others leave it out.", "The magnetic orders were compared without spin–orbit coupling, which is strong on Ir, and can change which is lowest."], "caution": "Some of these results are doubtful; see the notes after them.", "values": {"magnetic_order": "antiferromagnetic", "kind_of_order_is_decided_in_this_method": true, "net_moment_μB_per_formula_unit": 0.0, "site_moments_μB": {"Ir": [0.42, -0.42]}, "with_spin_orbit": {"sizes_of_spin_moments_μB": {"Ir": 0.28}}, "without_it_on_the_same_k_points": {"sizes_of_spin_moments_μB": {"Ir": 0.47}}, "list_of_orders": [{"order": "the ground state's order (spins opposed in all of the Ir–Ir pairs at 4.10 Å)", "energy_meV_per_magnetic_atom": -7.0}, {"order": "no moments", "energy_meV_per_magnetic_atom": 0}]}, "structure": {"cell": {"a": 5.305, "c": 4.124}, "sites": [["Sr", "1a", 0, 0, 0], ["Ir", "3g", 0.5, 0, 0.5], ["Cu", "2c", "1/3", "2/3", 0]], "relaxed_in": "r²SCAN", "starting_structure": "a calculated one from the Alexandria database"}, "ground_state": {"method": "r²SCAN", "program": "dft", "energy_above_hull_meV_per_atom": 64}, "notes_on_the_results": {"notes": ["By their coarse meshes of k-points, the list's energies can be several meV off.", "Spins are parallel out to 2.65 Å, and opposed in all of the Ir–Ir pairs at 4.12 Å and in none at 4.59 Å. The spins form alternating (001) layers, 4.1 Å apart. DFT often gives a metal weak moments that the real one lacks, so this one's may not be real.", "This is the lowest state found from eight collinear starts. The list's distances and energies, per Ir, are from rougher runs with fewer k-points, on the structure relaxed from parallel spins. With the two compared states relaxed and with the full k-points, this state lies 8.7 meV per Ir below the state without moments."]}}